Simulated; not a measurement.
{"material": "amorphous SiO₂/largely crystalline HfO₂ with an oxide layer of 75% Lu and 25% Ti", "family": "dipole layers between amorphous silica and largely crystalline hafnia", "design": {"dopant": "Lu", "codopant": "Ti", "share": 25}, "added_cations_1e14_per_cm2": {"Lu": 5.44, "Ti": 1.81}, "method": "Learned potentials made this structure. NEP89 quenched the two films, and PET-MAD relaxed them, and then, with every mass set to 25 u, melted the middle of the stack at 5000 K, held it at 3200 K for 4.5 ps, cooled it to 1400 K in 9 ps and then to 100 K, and relaxed it. r²SCAN at 500 eV (PAW, Γ point, dipole correction) then relaxed it for up to 12 steps, towards 0.12 eV/Å. Atoms tagged 0 stayed where the potentials put them, and those tagged 2 moved as one body. The undoped stacks' and crystalline oxides' values were calculated beforehand in the DFT code, with the same PAW files. A threshold shift is the vacuum step of a blank, which is the same stack with a layer of HfO₂, less this stack's.", "check_against_measurements": "This method missed its check: for six elements, differences between mean shifts were 0.32 V off, where 0.25 was allowed and predicting no change gives 0.44. That supports a large change's direction, and not its size. The other quantities are unchecked. No measured shift was compared for Lu. Measured with Ti alone, in other stacks: about +0.25 V for 1 nm of its oxide (Maeng et al., Applied Physics Letters 96, 082905, 2010).", "limits": "There is no silicon channel, gate metal or fixed charge, and the layer was put at the interface by hand. The potentials have no explicit long-range electrostatics. PET-MAD's energies favour large dipoles more than r²SCAN's do, so it probably exaggerates differences between layers. The slab's free faces can set its gap. The melt's height is fixed by an assumed volume for each oxide, which the added thickness mostly repeats.", "note": "This is one small glass. Its step scatters from glass to glass by 0.6 to 1.2 V, depending on the layer, so only the mean of many is a prediction. A state's shares are as the DFT code divides it among the atoms, and another division would give other shares.", "zero_of_the_shifts": "The blank only adds HfO₂ to HfO₂, which should shift nothing, yet its vacuum step lies 0.26 ± 0.05 V from that of the stack with no layer, for an unknown cause. So the zero of these shifts is unsure by about that much, and those from the blank were mostly more negative than the measured ones. This layer's mean shift is negative from the blank and positive from the stack with no layer, so the calculation doesn't show which way it moves a threshold.", "threshold_shift_of_all_cells_V": {"mean": -0.221, "standard_error": 0.071, "cells": 128, "mean_from_the_stack_with_no_layer": 0.044}, "r2SCAN": {"vacuum_step_hafnia_less_silica_eV": -1.601, "slab_gap_eV": 3.391, "highest_filled_state_shares": {"O": 0.84, "Si": 0.01, "Hf": 0.01, "Lu": 0.14, "Ti": 0.0}, "lowest_empty_state_shares": {"O": 0.21, "Si": 0.01, "Hf": 0.0, "Lu": 0.01, "Ti": 0.76}, "threshold_shift_V": 0.804, "largest_force_left_eV_per_angstrom": 0.704, "dopants": {"Lu": {"effective_coordination_number": 5.0, "oxygen_bond_angstrom": 2.186, "share_of_its_oxygens_on_Si": 0.35, "share_of_its_oxygens_on_Hf": 0.54}, "Ti": {"effective_coordination_number": 4.54, "oxygen_bond_angstrom": 1.893, "share_of_its_oxygens_on_Si": 0.38, "share_of_its_oxygens_on_Hf": 0.25}}, "Si_O_Si_bridges": 41, "oxygens_on_one_Si": 14, "O_O_bonds": 0}, "structure_from_the_learned_potentials": {"cell_angstrom": [10.5, 10.5, 29.0], "elements": "O Si O O Si O O O Si O O O Si Si O O Si O O Si Si Si O O O O O O O Si Si O O Si O Si Si O Si O O O O O O O Si O O Si O Si O Si O Si O O O Si O O O Si O O Si Si O O O O O O Hf O O Hf O Hf O Hf O O Hf O O O O O O Hf O O Hf Hf O O Hf O Hf O O O O O O Hf Hf Hf O Hf O Hf Hf O Hf O O O O Hf O O O Hf Hf O O Hf O O O Hf O O Hf O O O Hf O O O O O O O Lu O O Lu Lu Lu Ti O Lu O O Ti Lu O O O O", "tags": "111010011110011110000000011011011100110100001000111110100110100100001011222122221211212122112121111122112111112221121122112212211222121112221221111111111111111111111", "positions_angstrom": [[5.737, 0.341, 11.93], [9.187, 3.016, 15.746], [5.869, 6.064, 9.261], [5.727, 4.44, 7.403], [3.037, 9.198, 10.204], [9.86, 3.636, 6.004], [4.069, 10.345, 7.742], [3.222, 0.273, 9.778], [9.216, 8.964, 12.341], [7.06, 3.956, 9.791], [7.387, 5.507, 12.23], [3.89, 1.062, 5.4], [5.192, 7.603, 6.188], [1.903, 2.196, 11.427], [0.71, 6.03, 10.481], [3.134, 5.94, 9.368], [1.662, 6.662, 9.345], [2.062, 2.992, 5.752], [9.553, 6.292, 6.162], [6.739, 4.906, 8.561], [4.602, 10.347, 6.197], [10.162, 10.208, 6.63], [0.714, 2.523, 7.94], [4.682, 3.587, 5.316], [3.867, 2.398, 7.658], [8.847, 2.022, 14.5], [9.466, 4.147, 11.216], [0.279, 1.008, 5.832], [8.944, 2.186, 9.518], [8.375, 8.516, 9.508], [3.622, 2.554, 6.039], [2.322, 7.484, 14.02], [1.523, 1.378, 12.751], [9.134, 0.384, 14.583], [6.201, 0.14, 6.365], [4.479, 6.776, 9.031], [0.765, 7.042, 13.897], [0.896, 1.611, 10.23], [4.22, 1.172, 8.684], [3.553, 2.302, 11.294], [7.399, 4.626, 5.428], [4.439, 8.884, 5.49], [8.222, 4.952, 7.875], [5.248, 6.187, 5.393], [5.489, 1.623, 9.539], [1.017, 6.368, 7.869], [5.783, 4.693, 5.811], [9.318, 7.638, 8.497], [7.378, 7.59, 10.39], [7.0, 7.012, 11.917], [9.112, 10.422, 13.013], [0.368, 4.894, 11.596], [5.458, 7.249, 12.371], [8.778, 4.847, 6.328], [7.872, 10.228, 15.383], [7.301, 9.563, 6.867], [8.658, 9.953, 6.088], [0.111, 8.35, 13.038], [1.826, 8.285, 9.546], [10.303, 7.266, 7.253], [7.325, 2.616, 11.783], [10.142, 0.188, 8.184], [4.367, 7.405, 7.558], [8.263, 3.225, 10.596], [7.586, 9.566, 8.47], [0.325, 8.695, 6.599], [10.347, 1.604, 8.951], [0.586, 2.57, 6.324], [7.979, 8.038, 12.792], [6.732, 8.081, 6.465], [9.291, 9.178, 10.716], [4.352, 8.195, 9.95], [8.722, 9.384, 21.67], [5.223, 6.661, 21.869], [1.723, 8.136, 23.255], [5.253, 5.062, 17.943], [3.464, 1.74, 23.679], [10.469, 0.299, 22.149], [5.216, 4.132, 21.672], [10.469, 5.548, 22.156], [7.817, 7.585, 16.606], [5.225, 8.135, 23.26], [3.431, 4.986, 19.836], [5.471, 8.59, 14.626], [6.97, 0.297, 22.156], [1.568, 0.054, 17.933], [6.968, 1.737, 23.684], [5.555, 10.032, 17.791], [10.473, 9.431, 23.622], [1.72, 6.661, 21.867], [6.948, 8.046, 19.461], [8.763, 4.333, 19.525], [1.719, 1.412, 21.863], [5.914, 5.366, 14.841], [8.717, 2.884, 23.26], [1.791, 9.101, 19.335], [1.356, 5.203, 17.871], [5.296, 2.684, 13.495], [6.878, 1.306, 18.036], [0.254, 3.431, 15.789], [1.717, 2.883, 23.256], [6.976, 9.431, 23.632], [5.792, 1.519, 16.266], [3.242, 2.314, 15.844], [3.472, 6.991, 23.679], [1.869, 7.702, 17.798], [3.686, 7.877, 19.468], [5.444, 3.987, 19.55], [10.343, 1.111, 18.278], [3.592, 6.439, 17.91], [10.469, 1.736, 23.68], [3.47, 5.548, 22.154], [8.722, 6.662, 21.868], [2.063, 3.833, 16.382], [1.527, 4.098, 19.586], [8.719, 1.414, 21.867], [10.496, 6.762, 17.393], [3.784, 0.13, 14.268], [3.475, 9.434, 23.63], [10.474, 6.989, 23.683], [0.006, 5.347, 20.105], [8.567, 9.136, 19.615], [5.228, 9.382, 21.674], [5.22, 1.41, 21.87], [7.009, 5.251, 20.097], [8.724, 8.135, 23.257], [6.97, 5.547, 22.157], [7.315, 2.986, 19.062], [8.178, 4.239, 15.504], [3.47, 0.298, 22.153], [6.96, 4.18, 23.634], [1.726, 9.382, 21.669], [8.872, 2.186, 17.125], [5.217, 2.885, 23.258], [6.886, 0.149, 20.012], [10.484, 0.003, 19.997], [5.287, 9.117, 19.61], [8.711, 4.134, 21.676], [6.974, 6.987, 23.684], [1.717, 4.132, 21.673], [6.547, 8.974, 16.174], [10.462, 4.179, 23.63], [3.466, 4.182, 23.63], [3.44, 10.424, 19.83], [0.1, 0.076, 15.183], [2.194, 2.771, 18.167], [2.836, 9.294, 11.829], [8.598, 0.008, 18.146], [3.564, 1.095, 17.82], [1.508, 3.78, 11.629], [10.325, 2.818, 19.39], [4.785, 9.231, 12.706], [4.366, 6.737, 14.666], [6.96, 5.676, 16.655], [4.633, 1.649, 14.804], [0.147, 6.886, 15.42], [7.053, 4.021, 13.61], [3.14, 5.464, 16.058], [5.031, 2.146, 18.852], [5.41, 1.94, 11.404], [1.682, 10.109, 13.672], [8.983, 5.431, 17.88], [4.923, 7.405, 16.827], [0.374, 5.695, 13.039], [10.166, 8.123, 18.911]]}, "structure_after_r2SCAN": {"cell_angstrom": [10.5, 10.5, 29.0], "elements": "O Si O O Si O O O Si O O O Si Si O O Si O O Si Si Si O O O O O O O Si Si O O Si O Si Si O Si O O O O O O O Si O O Si O Si O Si O Si O O O Si O O O Si O O Si Si O O O O O O Hf O O Hf O Hf O Hf O O Hf O O O O O O Hf O O Hf Hf O O Hf O Hf O O O O O O Hf Hf Hf O Hf O Hf Hf O Hf O O O O Hf O O O Hf Hf O O Hf O O O Hf O O Hf O O O Hf O O O O O O O Lu O O Lu Lu Lu Ti O Lu O O Ti Lu O O O O", "tags": "111010011110011110000000011011011100110100001000111110100110100100001011222122221211212122112121111122112111112221121122112212211222121112221221111111111111111111111", "positions_angstrom": [[5.42, 0.51, 12.348], [9.328, 2.999, 15.412], [5.87, 6.065, 9.268], [5.727, 4.44, 7.403], [2.934, 9.23, 10.093], [9.86, 3.636, 6.004], [4.069, 10.345, 7.742], [3.133, 0.307, 9.714], [9.323, 8.85, 12.28], [6.992, 3.892, 9.755], [7.596, 5.494, 12.036], [3.89, 1.062, 5.4], [5.192, 7.603, 6.188], [1.929, 2.225, 11.318], [0.654, 6.049, 10.42], [3.13, 5.96, 9.392], [1.652, 6.664, 9.321], [2.062, 2.992, 5.752], [9.553, 6.292, 6.162], [6.739, 4.906, 8.561], [4.602, 10.347, 6.197], [10.162, 10.208, 6.63], [0.714, 2.523, 7.94], [4.682, 3.587, 5.316], [3.867, 2.398, 7.658], [8.91, 1.98, 14.196], [9.482, 4.023, 11.036], [0.279, 1.008, 5.832], [8.883, 2.134, 9.358], [8.402, 8.543, 9.476], [3.622, 2.554, 6.039], [2.469, 7.143, 13.593], [1.668, 1.483, 12.716], [9.174, 0.387, 14.506], [6.201, 0.14, 6.365], [4.479, 6.776, 9.031], [0.891, 6.845, 13.652], [0.827, 1.576, 10.255], [4.22, 1.172, 8.684], [3.558, 2.358, 11.048], [7.399, 4.626, 5.428], [4.439, 8.884, 5.49], [8.222, 4.952, 7.875], [5.248, 6.187, 5.393], [5.548, 1.44, 9.535], [1.017, 6.368, 7.869], [5.783, 4.693, 5.811], [9.318, 7.638, 8.497], [7.375, 7.639, 10.326], [7.078, 6.969, 11.812], [9.47, 10.284, 13.025], [0.332, 4.83, 11.442], [5.501, 7.06, 12.168], [8.778, 4.847, 6.328], [7.882, 10.22, 15.191], [7.301, 9.563, 6.867], [8.658, 9.953, 6.088], [0.209, 8.17, 12.871], [1.771, 8.294, 9.436], [10.303, 7.266, 7.253], [7.382, 2.44, 11.645], [10.142, 0.188, 8.184], [4.367, 7.405, 7.558], [8.241, 3.134, 10.462], [7.586, 9.566, 8.47], [0.325, 8.695, 6.599], [10.347, 1.604, 8.951], [0.586, 2.57, 6.324], [8.0, 8.044, 12.729], [6.732, 8.081, 6.465], [9.34, 9.171, 10.679], [4.296, 8.242, 9.958], [8.927, 8.956, 21.106], [5.428, 6.234, 21.305], [1.928, 7.708, 22.691], [5.422, 4.694, 17.463], [3.67, 1.312, 23.115], [10.674, -0.129, 21.585], [5.421, 3.704, 21.108], [10.674, 5.12, 21.592], [8.046, 7.433, 16.14], [5.43, 7.707, 22.695], [3.626, 4.584, 19.335], [5.475, 8.428, 14.288], [7.176, -0.13, 21.592], [1.836, -0.373, 17.363], [7.173, 1.309, 23.12], [5.71, 9.783, 17.272], [10.678, 9.003, 23.058], [1.926, 6.233, 21.303], [7.138, 7.688, 18.89], [8.964, 3.804, 18.956], [1.924, 0.984, 21.299], [6.096, 5.27, 14.578], [8.922, 2.456, 22.696], [1.993, 8.786, 18.854], [1.616, 4.822, 17.431], [5.252, 2.843, 13.16], [7.049, 0.985, 17.502], [0.387, 3.372, 15.344], [1.922, 2.455, 22.692], [7.181, 9.003, 23.068], [5.863, 1.276, 15.664], [3.403, 2.087, 15.254], [3.677, 6.563, 23.115], [2.087, 7.311, 17.427], [3.899, 7.466, 19.09], [5.624, 3.566, 19.026], [10.6, 0.731, 17.604], [3.797, 6.06, 17.556], [10.674, 1.308, 23.116], [3.675, 5.12, 21.59], [8.926, 6.234, 21.304], [2.259, 3.564, 15.854], [1.711, 3.62, 19.049], [8.924, 0.986, 21.302], [10.728, 6.362, 17.089], [3.665, -0.197, 14.16], [3.68, 9.006, 23.066], [10.679, 6.561, 23.119], [0.199, 4.891, 19.549], [8.744, 8.809, 19.042], [5.433, 8.954, 21.11], [5.426, 0.982, 21.306], [7.222, 4.819, 19.525], [8.928, 7.707, 22.692], [7.175, 5.119, 21.593], [7.426, 2.484, 18.735], [8.352, 4.222, 15.141], [3.675, -0.13, 21.589], [7.165, 3.752, 23.069], [1.932, 8.955, 21.105], [8.99, 2.161, 16.785], [5.422, 2.458, 22.694], [7.062, -0.255, 19.467], [10.751, -0.381, 19.412], [5.456, 8.74, 19.05], [8.916, 3.706, 21.111], [7.179, 6.56, 23.12], [1.922, 3.704, 21.109], [6.657, 8.698, 15.758], [10.667, 3.752, 23.065], [3.67, 3.755, 23.066], [3.66, 10.05, 19.314], [0.064, 0.242, 15.349], [2.317, 2.345, 17.55], [2.665, 9.324, 11.7], [8.814, -0.241, 17.652], [3.76, 0.722, 17.078], [1.554, 3.807, 11.43], [10.555, 2.367, 18.874], [4.66, 9.034, 12.446], [4.493, 6.503, 14.315], [7.145, 5.565, 16.404], [4.783, 1.365, 14.221], [0.35, 6.76, 15.178], [7.169, 3.961, 13.367], [3.33, 5.208, 15.642], [5.169, 1.795, 18.206], [5.382, 2.01, 11.35], [1.652, 10.113, 13.468], [9.142, 5.095, 17.455], [5.175, 7.151, 16.557], [0.289, 5.524, 12.909], [10.35, 7.742, 18.497]]}, "run_times": ["melt and quench of 2 cells with the learned potential PET-MAD, 64 runs (165 atoms): 2,186 to 5,502 s each on 4 vCPUs (AMD EPYC, Intel Xeon).", "r²SCAN relaxation, 128 runs (165 atoms): 105 to 862 s each on 16 vCPUs (AMD EPYC, Intel Xeon).", "HSE06 single point, 4 runs (165 atoms): 472 to 562 s each on 16 vCPUs (AMD EPYC)."]}